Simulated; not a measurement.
{"layers_of": "CH3C", "formula": "C2H3", "series": "Only the coverage changes.", "face": "Ni₂Al₃(10-11)", "about": "Part of a network of reactions for the thermal atomic layer deposition of Ni2Al3 on itself. The slab was cut from the crystal at rev-vdW-DF2's lattice (a = 4.023, c = 4.895 Å), and is 8.5 Å thick, with its lowest 56% of atoms held and Al outermost. In rev-vdW-DF2 it had the lowest surface energy of 27 endings of 9 low-index faces that aren't polar, each in its smallest cell, at chemical potentials midway between those of the film's equilibria with its two neighbouring solids. In rev-vdW-DF2's tests of this slab with Cl, CO and an adatom, a finer k-mesh than the energies' moved an energy of adsorption by up to 0.01 eV (0.9%), a wider cell (where the site was the same) by 0.01 eV (0.9%), and more held layers by 0.04 eV (2.9%), where the percentages are of those energies' mean size.", "method": "Plane-wave PAW DFT in our DFT code. rev-vdW-DF2 made the structures and vibrations, from starts that learned potentials proposed, and r²SCAN+rVV10, optB88-vdW and RPBE are single points on those structures. optB88-vdW is close kin to rev-vdW-DF2, so their agreement shows little. RPBE has no dispersion, so it binds large fragments too weakly, to the slab and to each other. A star marks what is adsorbed. Energies are electronic, with no zero-point energy unless they say so. PET-MAD ran with D3 dispersion. The slab is Al60Ni30, with its lowest 50 atoms held, in a cell of 1.21 nm² by 25 Å, with a dipole correction. Its k-mesh is 2×2 shifted for structures and 3×3 for energies, which are extrapolated from a Gaussian smearing of 0.2 eV. Each energy had a search for lower electronic states. rev-vdW-DF2's also tested for a magnet, and the other methods have spin only where it found one. Each layer is the lowest that was found with every copy whole and touching the slab, and with no atom of the slab over about 1.8 Å from its site. It has to repeat with the cell, so an order that doesn't fit is missed. Copies may not come within bonding distance, of about 1.25 single bonds, except by metal, Si or B atoms, or as bare P. Nothing here tests a layer against breaking up, or against a compound of the film.", "known_errors": ["Against 9 binding energies of H, O and small molecules on Ru, Rh and Ir, derived from measurements, the mean absolute error was 0.33 eV (29% of the mean size) in rev-vdW-DF2, 0.49 (43%) in r²SCAN+rVV10, 0.33 (29%) in optB88-vdW and 0.29 (25%) in RPBE. In rev-vdW-DF2, all of them were too strong. RPBE's error is mostly that of NH₃ and two alkanes, which it binds too weakly or not at all. In rev-vdW-DF2, 7 differences between them of over 0.2 eV (0.61 on average) were 25% off, and 100% had the right sign. So rev-vdW-DF2 missed our pass mark (0.2 eV and 25%, with differences under 50% off and 85% right in sign). Trends between faces are barely tested. No measured case had a halogen, a precursor or a large ligand, or was on Mo or a compound.", "Against the 7 densest layers seen in vacuum on Ru and Rh, the mean absolute error was 0.10 of a layer (17% of the mean size) in rev-vdW-DF2, 0.14 (23%) in r²SCAN+rVV10, 0.10 (17%) in optB88-vdW and 0.08 (14%) in RPBE. Ours end where one more molecule binds by under 30 kT, partly at assumed temperatures, and Cl's and Br's were 56% and 31% too dense in rev-vdW-DF2, though slow sticking may limit the measured ones. Against 2 measured falls of binding with coverage on Ru, the mean absolute error was 0.18 eV (41% of the mean size) in rev-vdW-DF2, 0.15 (34%) in r²SCAN+rVV10, 0.18 (40%) in optB88-vdW and 0.07 (16%) in RPBE. So rev-vdW-DF2 met our pass mark (20% in the layers, and 0.2 eV and 50% in the falls). No measured case was of a large ligand, or on Mo or a compound.", "For 42 random fragments and faces, a search twice as long from another seed differed by 0.010 eV a copy on average over 216 counts (4% of their mean change with coverage), and 0.24 at worst, where no atom of the slab had moved by over 0.8 Å. Where one had, it was 0.037 eV a copy on average over 69 counts (11% of their mean change with coverage), and 0.23 at worst.", "In 54 random cases with no spin in the narrower cells, VASP's r²SCAN+rVV10 gave the changes in a copy's mean energy with coverage within 0.011 eV of this program's on average (2.4% of their mean size), and 0.05 eV at worst."], "search": "At each count the learned potential PET-MAD began 64 to 96 relaxations, of ordered and random arrangements and of changes to the lowest. Another learned potential also ranked the lowest, with short anneals. DFT relaxed up to 4 of each count, and a lower one may exist.", "reaction": "2 CH4(g) → CH3C* + 2.5 H2(g)", "how_to_read": "A further copy's energy is the mean for those added since the row before. Structures have z from the clean slab's highest atom, and leave out H. Distances between copies leave out H. Only the last listed copy vibrates, with everything else still, and it needn't be a typical one.", "clean_face_in_rev-vdW-DF2": {"sides_Å": [[11.72, 0.0], [-5.55, 10.32]], "repeats_of_its_smallest_cell": 5, "work_function_eV": 3.87, "highest_atoms_Å": "Ni -1.27 9.65 -1.27; Ni 0.83 1.39 -1.27; Ni 2.19 7.58 -1.27; Ni 5.64 5.52 -1.28; Ni 9.09 3.45 -1.27; Ni 6.43 2.92 -1.21; Ni 2.98 4.98 -1.21; Ni 9.88 0.86 -1.21; Ni -3.93 9.11 -1.21; Ni -0.48 7.05 -1.21; Al 5.34 1.11 0.00; Al 1.90 3.17 0.00; Al 3.25 9.36 0.00; Al 6.70 7.30 0.00; Al -1.56 5.23 0.00; Al 7.98 1.59 -0.06; Al 4.53 3.67 -0.06; Al 5.88 9.85 -0.06; Al -2.38 7.78 -0.06; Al 1.07 5.72 -0.06; Al 0.63 8.89 -0.01; Al 2.72 0.63 0.00; Al 4.08 6.82 0.00; Al 7.53 4.76 -0.01; Al -0.73 2.70 -0.01"}, "layers": [{"copies": 1, "per_nm²": 0.8, "each_further_copy_eV": {"rev-vdW-DF2": 0.95, "r²SCAN+rVV10": 1.01, "optB88-vdW": 0.88, "RPBE": 1.52, "range": "0.64 eV, 59% of their mean size (0.13 eV without RPBE)", "signs": "agree"}, "in_rev-vdW-DF2": {"copies_by_their_bonds": {"C to 4 Al": 1}, "bonds_to_the_slab_Å": {"C–Al": "2.06 to 2.13"}, "mean_bader_charge_e": -2.27, "work_function_eV": 3.76, "largest_move_of_a_slab_atom_Å": 0.1, "the_last_copy's_wavenumbers_cm-1": "53 135 142 317 415 469 956 1013 1014 1361 1435 1438 2891 2938 2952", "structure_Å": "C -3.28 6.28 0.94; C -3.23 6.35 2.49"}}, {"copies": 5, "per_nm²": 4.1, "each_further_copy_eV": {"rev-vdW-DF2": 1.16, "r²SCAN+rVV10": 1.23, "optB88-vdW": 1.09, "RPBE": 1.75, "range": "0.66 eV, 50% of their mean size (0.14 eV without RPBE)", "signs": "agree"}, "mean_of_all_copies_eV": {"rev-vdW-DF2": 1.12, "r²SCAN+rVV10": 1.18, "optB88-vdW": 1.05, "RPBE": 1.71}, "in_rev-vdW-DF2": {"copies_by_their_bonds": {"C to 4 Al": 5}, "bonds_to_the_slab_Å": {"C–Al": "2.05 to 2.24"}, "to_the_nearest_other_copy_Å": "4.02", "mean_bader_charge_e": -2.2, "work_function_eV": 3.49, "largest_move_of_a_slab_atom_Å": 0.07, "the_last_copy's_wavenumbers_cm-1": "85 135 149 311 324 455 953 1006 1012 1360 1438 1440 2883 2929 2949", "structure_Å": "C 0.18 4.18 0.97; C 0.25 4.25 2.53; C 4.99 8.31 0.97; C 5.06 8.38 2.52; C -3.27 6.24 0.97; C -3.21 6.33 2.52; C 7.09 0.05 0.97; C 7.16 0.13 2.53; C 3.64 2.12 0.97; C 3.70 2.20 2.52"}}, {"copies": 6, "per_nm²": 5.0, "each_further_copy_eV": {"rev-vdW-DF2": 2.58, "r²SCAN+rVV10": 2.86, "optB88-vdW": 2.48, "RPBE": 3.49, "range": "1.01 eV, 35% of their mean size (0.38 eV without RPBE)", "signs": "agree"}, "mean_of_all_copies_eV": {"rev-vdW-DF2": 1.36, "r²SCAN+rVV10": 1.46, "optB88-vdW": 1.28, "RPBE": 2.01}, "in_rev-vdW-DF2": {"copies_by_their_bonds": {"C to 4 Al": 5, "C to 2 Al and 1 Ni": 1}, "bonds_to_the_slab_Å": {"C–Al": "1.95 to 2.27", "C–Ni": "2.26"}, "to_the_nearest_other_copy_Å": "3.20 to 3.89", "mean_bader_charge_e": -2.11, "work_function_eV": 3.56, "largest_move_of_a_slab_atom_Å": 0.32, "the_last_copy_is_bonded": "C to 4 Al", "the_last_copy's_wavenumbers_cm-1": "49 137 166 305 315 468 955 1009 1009 1360 1433 1441 2889 2928 2941", "structure_Å": "C 0.17 4.21 0.95; C 0.20 4.30 2.51; C -3.96 9.68 0.99; C -3.59 9.09 2.34; C -3.28 6.20 0.96; C -3.19 5.91 2.49; C 3.67 2.26 0.96; C 3.66 2.31 2.51; C 4.89 8.24 0.99; C 4.80 8.26 2.55; C 7.09 0.09 0.97; C 7.18 0.20 2.51"}}, {"copies": 7, "per_nm²": 5.8, "each_further_copy_eV": {"rev-vdW-DF2": 2.55, "r²SCAN+rVV10": 2.84, "optB88-vdW": 2.46, "RPBE": 3.46, "range": "1.00 eV, 35% of their mean size (0.38 eV without RPBE)", "signs": "agree"}, "mean_of_all_copies_eV": {"rev-vdW-DF2": 1.53, "r²SCAN+rVV10": 1.66, "optB88-vdW": 1.45, "RPBE": 2.21}, "in_rev-vdW-DF2": {"copies_by_their_bonds": {"C to 4 Al": 5, "C to 3 Al and 1 Ni": 2}, "bonds_to_the_slab_Å": {"C–Al": "1.95 to 2.38", "C–Ni": "2.18"}, "to_the_nearest_other_copy_Å": "3.19 to 3.60", "mean_bader_charge_e": -2.09, "work_function_eV": 3.54, "largest_move_of_a_slab_atom_Å": 0.53, "the_last_copy_is_bonded": "C to 3 Al and 1 Ni", "the_last_copy's_wavenumbers_cm-1": "139 193 267 324 334 503 966 987 1009 1352 1414 1427 2775 2905 2979", "structure_Å": "C 4.90 8.20 1.01; C 4.84 8.10 2.57; C 0.24 4.31 0.95; C 0.29 4.37 2.50; C -3.84 9.56 0.94; C -3.52 9.06 2.36; C -3.27 6.21 0.96; C -3.19 5.90 2.49; C 3.68 2.26 0.95; C 3.71 2.32 2.50; C 7.02 0.06 0.96; C 6.70 -0.01 2.49; C 10.24 1.15 0.94; C 9.64 1.20 2.36"}}, {"copies": 10, "per_nm²": 8.3, "each_further_copy_eV": {"rev-vdW-DF2": 2.94, "r²SCAN+rVV10": 3.23, "optB88-vdW": 2.84, "RPBE": 3.99, "range": "1.15 eV, 35% of their mean size (0.39 eV without RPBE)", "signs": "agree"}, "mean_of_all_copies_eV": {"rev-vdW-DF2": 1.95, "r²SCAN+rVV10": 2.13, "optB88-vdW": 1.87, "RPBE": 2.75}, "in_rev-vdW-DF2": {"copies_by_their_bonds": {"C to 4 Al": 5, "C to 3 Al and 1 Ni": 3, "C to 2 Al and 1 Ni": 2}, "bonds_to_the_slab_Å": {"C–Al": "1.94 to 2.27", "C–Ni": "2.16 to 2.21"}, "to_the_nearest_other_copy_Å": "3.10 to 3.28", "mean_bader_charge_e": -2.01, "work_function_eV": 3.75, "largest_move_of_a_slab_atom_Å": 0.44, "the_last_copy_is_bonded": "C to 3 Al and 1 Ni", "the_last_copy's_wavenumbers_cm-1": "170 205 278 337 343 488 967 976 1006 1354 1430 1433 2863 2915 3009", "structure_Å": "C -0.22 7.50 0.90; C -0.36 7.21 2.41; C 3.53 2.17 0.97; C 3.44 1.86 2.50; C 5.04 8.27 0.97; C 4.82 8.03 2.50; C 0.11 4.21 0.96; C 0.00 3.94 2.50; C 7.13 0.17 0.98; C 6.93 -0.15 2.49; C 8.46 6.23 0.96; C 8.29 6.02 2.50; C -3.54 9.39 0.91; C -3.96 9.30 2.40; C 6.34 3.49 0.91; C 6.58 3.02 2.35; C 10.41 1.05 0.92; C 9.90 1.01 2.36; C 3.03 5.46 0.92; C 3.14 5.05 2.40"}}, {"copies": 11, "per_nm²": 9.1, "mean_of_all_copies_eV": {"rev-vdW-DF2": 2.13, "r²SCAN+rVV10": 2.33, "optB88-vdW": 2.04, "RPBE": 2.97}, "in_rev-vdW-DF2": {"copies_by_their_bonds": {"C to 4 Al": 4, "C to 3 Al": 3, "C to 3 Al and 1 Ni": 2, "C to 4 Al and 1 Ni": 1, "C to 1 Al; C to 2 Al and 2 Ni": 1}, "bonds_to_the_slab_Å": {"C–Al": "1.96 to 2.54", "C–Ni": "2.03 to 2.11"}, "to_the_nearest_other_copy_Å": "2.99 to 3.18", "mean_bader_charge_e": -1.98, "work_function_eV": 3.95, "largest_move_of_a_slab_atom_Å": 0.96, "the_last_copy_is_bonded": "C to 1 Al; C to 2 Al and 2 Ni", "the_last_copy's_wavenumbers_cm-1": "170 228 294 333 378 640 898 961 1014 1344 1407 1469 2864 2918 2949", "structure_Å": "C -0.34 7.57 0.83; C -0.49 7.40 2.36; C 5.37 8.10 0.96; C 5.37 8.12 2.53; C 0.21 4.12 0.98; C 0.46 3.91 2.52; C 5.48 4.79 1.60; C 5.42 4.58 3.12; C 6.65 0.41 1.02; C 6.48 0.39 2.55; C 3.51 2.23 0.83; C 3.40 2.30 2.37; C 10.44 0.73 0.83; C 9.63 0.48 2.11; C 8.44 6.37 0.91; C 8.19 6.42 2.45; C -3.41 9.61 1.53; C -3.27 9.75 3.06; C 8.61 3.35 0.72; C 9.14 3.50 2.16; C 2.70 6.48 0.36; C 2.54 6.61 1.91"}}, {"copies": 12, "per_nm²": 9.9, "mean_of_all_copies_eV": {"rev-vdW-DF2": 2.33, "r²SCAN+rVV10": 2.55, "optB88-vdW": 2.23, "RPBE": 3.2}, "in_rev-vdW-DF2": {"copies_by_their_bonds": {"C to 4 Al": 4, "C to 3 Al": 4, "C to 3 Al and 1 Ni": 2, "C to 2 Al; C to 3 Al and 2 Ni": 1, "C to 1 Al; C to 3 Al and 1 Ni": 1}, "bonds_to_the_slab_Å": {"C–Al": "1.95 to 2.54", "C–Ni": "1.97 to 2.12"}, "to_the_nearest_other_copy_Å": "2.94 to 3.19", "mean_bader_charge_e": -1.98, "work_function_eV": 3.98, "largest_move_of_a_slab_atom_Å": 1.45, "the_last_copy_is_bonded": "C to 3 Al", "the_last_copy's_wavenumbers_cm-1": "161 271 312 368 504 550 979 995 1006 1376 1431 1449 2868 2923 2944", "structure_Å": "C 2.85 6.57 0.24; C 2.65 6.45 1.81; C 0.06 4.38 0.92; C 0.30 4.23 2.46; C 8.48 6.41 0.94; C 8.24 6.56 2.48; C 8.80 3.09 0.72; C 8.85 3.50 2.21; C 5.87 1.77 0.42; C 6.17 1.83 1.94; C 2.32 9.84 1.05; C 2.16 9.72 2.59; C -0.18 1.08 1.61; C -0.56 1.00 3.09; C -2.50 9.85 1.60; C -2.43 9.85 3.15; C -0.22 7.60 0.78; C -0.49 7.35 2.27; C 3.00 2.50 1.04; C 3.05 2.61 2.60; C 5.40 8.17 0.85; C 5.51 8.32 2.39; C 5.52 4.84 1.62; C 5.34 4.85 3.16"}}], "denser_layers": "The search stopped once further copies bound over 3.5 eV more weakly than a lone one on PET-MAD. Beyond 11 in the cell further copies bind over 3.5 eV more weakly than a lone one in rev-vdW-DF2, so those rows are forced packings. A real layer may saturate well before that, or take up more by rebuilding the face further.", "whether_the_methods_agree_on_further_copies": {"margin_eV": 0.05, "on_each_member's_sign": {"agree": 5, "disagree": 0}, "on_each_pair's_order": {"agree": 9, "disagree": 0, "too_close_to_tell": 1}}, "doubts": ["Some of these results are doubtful; see the notes after them."], "notes_on_the_results": {"doubts": ["With 11, 12 in the cell, atoms of the slab move by up to 1.4 Å, which the listed structures don't show. So those energies include a lifting of atoms or a rebuilding of the face, which wasn't searched for itself. They can lie several eV a cell above the lowest, so no further copy's energy is listed between such a row and the next."]}, "run_times": ["a search for a fragment's layers with the learned potential PET-MAD (150 atoms): 3,161 s on 16 vCPUs (AMD EPYC).", "anneals by molecular dynamics, and relaxations with a learned potential, and not DFT, 7 runs (95 to 150 atoms): 116 to 146 s each on one shared H100.", "relaxations with a learned potential, and not DFT, 7 runs (95 to 150 atoms): 1 to 4 s each on one shared H100.", "rev-vdW-DF2 relaxation of a slab in our DFT code, 23 runs (90 to 150 atoms): 31 to 500 s each on 16 vCPUs (AMD EPYC, Intel Xeon).", "rev-vdW-DF2 single point on a slab in our DFT code, with a search for lower electronic states, 9 runs (90 to 150 atoms): 43 to 650 s each on 16 vCPUs (AMD EPYC, Intel Xeon).", "r²SCAN+rVV10 single point on a slab in our DFT code, with a search for lower electronic states, 8 runs (90 to 150 atoms): 133 to 625 s each on 16 vCPUs (AMD EPYC, Intel Xeon).", "optB88-vdW single point on a slab in our DFT code, with a search for lower electronic states, 8 runs (90 to 150 atoms): 32 to 97 s each on 16 vCPUs (AMD EPYC, Intel Xeon).", "RPBE single point on a slab in our DFT code, with a search for lower electronic states, 8 runs (90 to 150 atoms): 30 to 147 s each on 16 vCPUs (AMD EPYC, Intel Xeon).", "rev-vdW-DF2 force constants of an adsorbate by finite differences in our DFT code, 7 runs (95 to 150 atoms): 363 to 740 s each on 16 vCPUs (AMD EPYC, Intel Xeon)."]}